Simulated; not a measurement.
{"formula": "Sr6SbSe4", "space_group": "Cmcm", "property": "relaxed structure and formation energy", "method": {"name": "r²SCAN+rVV10", "program": "dft", "known_error": "On compounds with a large volume per atom in our tests, it missed measured formation enthalpies by 0.06 eV per atom and volumes by 1.7% on average. Its competing phases and elements may have used any of our builds. Put on one zero, their energies agreed within 0.13 meV per atom in nine of ten, but about one magnetic run in fifty ended in another state."}, "notes": ["A learned potential took the relaxation's first steps, and DFT finished it. No distortion of lower symmetry was looked for, except any that an order of spins or orbitals brings, so the crystal may be unstable against one.", "The values with spin–orbit coupling rest on a further run, with no atom moved and the spins started along c. All the others leave it out.", "The hull is built from a list of measured and predicted phases of these elements, in the same method. Most of those were relaxed by a learned potential and then loosely by DFT, which in a few left the potential's cell as it was.", "A label such as Sr1 counts that element's sites, in the structure's order.", "The formation energy is relative to fcc Sr (ferromagnetic in r²SCAN+rVV10, unlike the real metal; the moments lower that metal by about 8 meV per Sr atom), rhombohedral Sb and trigonal Se.", "Our list of phases has no other structure of this formula, so none was compared.", "r²SCAN+rVV10 can give a metal moments that are too large, or that the real one lacks, and can choose the wrong order."], "caution": "Some of these results are doubtful; see the notes after them.", "values": {"formation_energy_eV_per_atom": -1.988, "energy_above_hull_meV_per_atom": 45, "cohesive_energy_eV_per_atom": 4.29, "band_gap_eV": 0.0, "states_at_fermi_level_per_eV_per_atom": 0.02, "unenhanced_sommerfeld_coefficient_mJ_per_K2_per_mol_of_atoms": 0.05, "density_g_per_cm3": 4.41, "volume_Å3_per_atom": 33.0, "magnetic_order": "ferromagnetic", "kind_of_order_is_decided_in_this_method": false, "net_moment_μB_per_formula_unit": 1.0, "formation_energy_with_spin_orbit_eV_per_atom": -1.987, "band_gap_with_spin_orbit_eV": 0.0, "states_at_fermi_level_with_spin_orbit_per_eV_per_atom": 0.02, "dimensions_of_bonding": 3, "is_polar": false, "nearest_neighbours_Å": {"Sr–Se": 3.04, "Sr–Sb": 3.31}, "neighbours": {"Sr1": "6 Se (2 at 3.04 and 4 at 3.15 Å) [SrSe₆ octahedron]", "Sr2": "2 Se at 3.06 Å and 2 Sb at 3.31 Å [SrSe₂Sb₂, with angles of 85, 106 and 137°]", "Sr3": "5 Se (2 at 3.09, 2 at 3.13 and 1 at 3.16 Å) and 1 Sb at 3.97 Å [SrSe₅ square pyramid]", "Sr4": "3 Se (1 at 3.08 and 2 at 3.15 Å) and 2 Sb at 3.39 Å [SrSe₃, with angles of 90 and 91°]", "Sb": "8 Sr (2 at 3.31, 4 at 3.39 and 2 at 3.97 Å)", "Se1": "6 Sr at 3.04 to 3.15 Å", "Se2": "6 Sr at 3.08 to 3.16 Å"}, "shortest_distances_of_other_pairs_Å": {"Sr–Sr": 3.75}, "lowest_mixture_of_other_formulas": [{"formula": "SrSe", "space_group": "Fm-3m", "share_of_atoms": 0.727, "formation_energy_eV_per_atom": -2.388, "structure_is_from": "the Materials Project"}, {"formula": "Sr5Sb3", "space_group": "P6_3/mcm", "share_of_atoms": 0.242, "formation_energy_eV_per_atom": -1.224, "structure_is_from": "the Materials Project"}, {"formula": "Sr", "share_of_atoms": 0.03}], "energy_above_that_mixture_meV_per_atom": 45}, "structure": {"cell": {"a": 4.493, "b": 14.499, "c": 22.288}, "sites": [["Sr", "4a", 0, 0, 0], ["Sr", "4c", 0, 0.1703, 0.25], ["Sr", "8f", 0, 0.2715, 0.5866], ["Sr", "8f", 0, 0.4559, 0.1659], ["Sb", "4c", 0, 0.838, 0.25], ["Se", "8f", 0, 0.0925, 0.1226], ["Se", "8f", 0, 0.3621, 0.0421]], "relaxed_in": "r²SCAN+rVV10", "before_relaxation": {"source": "a calculated one from the Alexandria database", "space_group": "Cmcm", "cell": {"a": 4.526, "b": 14.624, "c": 22.513}, "sites": [["Sr", "4a", 0, 0, 0], ["Sr", "4c", 0, 0.1727, 0.25], ["Sr", "8f", 0, 0.2722, 0.5857], ["Sr", "8f", 0, 0.4562, 0.1656], ["Sb", "4c", 0, 0.8395, 0.25], ["Se", "8f", 0, 0.0928, 0.123], ["Se", "8f", 0, 0.3622, 0.0424]]}}, "notes_on_the_results": {"notes": ["The states at the Fermi level are averaged over about 0.1 eV. The mesh of k-points doesn't resolve so few, so they and the Sommerfeld coefficient are only rough.", "Through its 2 to 6 Se, each Sr shares edges with 0 to 12 Sr, and corners with 6 to 10 Sr (Sr–Se–Sr 87 to 179°). That count leaves out Sb.", "The magnetic order is undecided, since a rougher run with opposed spins, which are slight within the atomic spheres, ended near or below parallel spins and wasn't followed up.", "Any gap is under 0.05 eV, as the valence and conduction bands touch or nearly do. They are at most 0.02 eV apart.", "With spin–orbit coupling any gap is at most 0.01 eV.", "Its bands, in r²SCAN+rVV10, touch or overlap only slightly, and that functional can close a real gap."]}, "run_times": {"relaxation_and_ground_state": ["The learned potential PET-MAD, first guess at the structure, which DFT may not use (22 atoms): 13 s on 4 vCPUs (Intel Xeon).", "r²SCAN+rVV10 single point, 12 runs: from 5 s (22 atoms, 48 k-points, light settings) to 64 s (22 atoms, 160 k-points, spin-polarised) on 16 vCPUs, summing to 4.7 min.", "r²SCAN+rVV10 relaxation, 3 runs (22 atoms): from 20 s (54 k-points, 5 steps) to 37 s (54 k-points, spin-polarised, 2 steps) on 16 vCPUs, summing to 80 s.", "r²SCAN+rVV10 single point with band energies, 3 runs (22 atoms, 160 k-points, spin-polarised): from 35 s (bands at 19 k-points) to 77 s (bands at 16 k-points) on 16 vCPUs, summing to 3.0 min.", "r²SCAN+rVV10 single point with density of states (22 atoms, 40 k-points, 320-point k-mesh for the density of states, spin-polarised): 2.6 min on 16 vCPUs (Intel Xeon).", "r²SCAN+rVV10+SOC single point with density of states (22 atoms, 40 k-points, 320-point k-mesh for the density of states): 24 min on 16 vCPUs (Intel Xeon).", "r²SCAN+rVV10+SOC single point with band energies (22 atoms, 40 k-points, bands at 15 k-points): 2.7 min on 16 vCPUs (Intel Xeon).", "Together these used 10 vCPU-hours."]}}